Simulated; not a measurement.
{"formula": "MnPdCu14", "space_group": "Amm2", "property": "orbital make-up of the electronic states", "method": {"name": "r²SCAN, with Löwdin's projections of the states", "program": "our DFT code", "known_error": "In our tests on 61 crystals, our DFT code and VASP agreed within 0.05 eV on a centre and 1 point on a share nine times in ten, but another choice of orbitals often changes a share by 10 to 60% of itself, and typically moves a centre by 0.1 eV, or by 0.3 for an early metal's d and 0.7 for a metal's p."}, "notes": ["Our DFT code projects the states on free atoms' orbitals, made orthogonal by Löwdin's method, and our own script averages over energy, so counts and shares are approximate.", "A shell's centre is the mean energy of the middle 80% of its filled states, over all its element's atoms, and its marks are the means around their 10% and 90% points. Its count includes its share of the bonds, so a formally empty shell has one too.", "Energies are from the Fermi level, and states are counted down to −12 eV. A shell may have gaps between its marks, so its centre is a mean and needn't be a level. Weight in a distant band can pull a mark far out, and the centre too.", "Densities of states are of both spins, and are converged to about 5%, except beside narrow peaks and in dips. Those at the Fermi level are averaged over about 0.1 eV, so beside a steep edge they take in its tail.", "The remaining notes are on the crystal's structure and ground state.", "r²SCAN can give a metal moments that are too large, or that the real one lacks, and can choose the wrong order."], "caution": "Some of these results are doubtful; see the notes after them.", "structure": {"cell": {"a": 8.4, "b": 5.119, "c": 8.875}, "sites": [["Mn", "2a", 0, 0, 0], ["Pd", "2a", 0, 0, 0.4989], ["Cu", "2b", 0.5, 0, 0.1635], ["Cu", "2b", 0.5, 0, 0.6641], ["Cu", "4c", 0.2525, 0, 0.8285], ["Cu", "4c", 0.2534, 0, 0.3275], ["Cu", "4d", 0, 0.2487, 0.7484], ["Cu", "4e", 0.5, 0.2497, 0.912], ["Cu", "8f", 0.2583, 0.2493, 0.0804]], "relaxed_in": "r²SCAN", "starting_structure": "a calculated one from the Alexandria database"}, "values": {"filled_shells": {"Mn 3d": {"electrons_per_atom": 5.6, "centre_eV": -3.41, "lower_mark_eV": -5.3, "upper_mark_eV": -1.5}, "Pd 4d": {"electrons_per_atom": 9.5, "centre_eV": -3.59, "lower_mark_eV": -5.5, "upper_mark_eV": -1.5}, "Cu 3d": {"electrons_per_atom": 9.8, "centre_eV": -2.98, "lower_mark_eV": -4.5, "upper_mark_eV": -1.7}}, "states_at_the_fermi_level_per_eV_per_atom": 0.28, "mean_states_per_eV_per_atom_in_ranges_from_the_fermi_level": {"−1.5 to 0 eV": 0.41, "−0.3 to 0 eV": 0.29, "0 to 0.3 eV": 0.28, "0 to 1.5 eV": 0.34}, "shares_at_the_fermi_level_percent": {"Cu 3d": 28, "Mn 3d": 6, "Pd 4d": 3, "the rest": 63}, "states_at_the_fermi_level_per_eV_per_atom_of_its_element": {"Mn 3d": 0.27, "Pd 4d": 0.15, "Cu 3d": 0.089}}, "ground_state": {"method": "r²SCAN", "program": "our DFT code", "energy_above_hull_meV_per_atom": 46, "magnetic_order": "antiferromagnetic"}, "notes_on_the_results": {"notes": ["Within 1.5 eV of the Fermi level the density of states, per eV and atom and averaged over about 0.1 eV, is highest (1.35) at the lower end of that range. Within 1.5 eV of the Fermi level it is lowest (0.27) at +0.05 eV.", "The rest of the states lies in shells that aren't named, such as most elements' outer s, or in no orbital, as between the atoms. At the Fermi level it is so large that the named shells are a poor description. Most metals' empty p shells aren't projected on, so their neighbours' counts and shares take in part of that weight."]}, "run_times": {"this_property": ["Our DFT code, r²SCAN single point with density of states (32 atoms, 140 k-points, 832-point k-mesh for the density of states, spin-polarised): 19 min on 16 vCPUs (Intel Xeon)."]}}